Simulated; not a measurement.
{"formula": "LaPtGe", "space_group": "P-6m2", "property": "plasma frequency and Fermi velocity", "method": {"name": "r²SCAN", "program": "The DFT code and BoltzTraP2 26.3.1", "known_error": "In our tests on 28 metals, its plasma frequencies missed the measured ones by 13% in the median and were mostly too high, most of all in the magnets Fe and FeSn, at 1.7 and 2.6 times the measured."}, "notes": ["BoltzTraP2 interpolated the bands from 240 irreducible k-points. The sums over the Fermi surface are at 300 K, without spin–orbit coupling. The plasma frequency is Drude's, unscreened. All electrons are taken to have one mean free path λ, which isn't calculated. Correlations that make electrons heavier are left out."], "caution": "The crystal's structure or ground state is in some doubt; see the notes after the results.", "structure": {"cell": {"a": 4.346, "c": 12.635}, "sites": [["La", "1a", 0, 0, 0], ["La", "2g", 0, 0, 0.3336], ["Pt", "1d", "1/3", "2/3", 0.5], ["Pt", "2i", "2/3", "1/3", 0.1719], ["Ge", "1f", "2/3", "1/3", 0.5], ["Ge", "2h", "1/3", "2/3", 0.1597]], "relaxed_in": "r²SCAN", "starting_structure": "a calculated one from the Alexandria database"}, "values": {"plasma_frequency_eV": 3.63, "rms_fermi_velocity_1e5_m_per_s": 4.29, "resistivity_times_mean_free_path_1e-16_ohm_m2": 19.1, "lowest_plasma_frequency_eV": 1.4, "highest_plasma_frequency_eV": 4.33, "resistivity_times_mean_free_path_along_best_axis_1e-16_ohm_m2": 13.7, "resistivity_times_mean_free_path_along_worst_axis_1e-16_ohm_m2": 84.9}, "ground_state": {"method": "r²SCAN", "program": "dft", "energy_above_hull_meV_per_atom": 27, "magnetic_order": "none"}, "notes_on_the_results": {"notes": ["The plasma frequency is 4.33 eV in the ab plane and 1.40 along c, with a root mean square of 3.63. On their own k-mesh, these sums have 0.63 states per eV and atom at the Fermi level.", "The resistivity times λ is 13.7 × 10⁻¹⁶ Ω m² in the ab plane and 84.9 along c, with a harmonic mean of 19.1.", "The remaining notes are on the crystal's structure and ground state.", "The crystal lies 27 meV per atom above another structure of this formula, one from the Materials Project in space group I4_1md."]}, "run_times": {"this_property": ["r²SCAN single point with band energies (9 atoms, 324 k-points, bands at 48 k-points): 32 s on 4 vCPUs (Intel Xeon).", "r²SCAN single point with band energies, 4 runs (9 atoms, 324 k-points): from 9 s (bands at 108 k-points) to 59 s (bands at 320 k-points) on 16 vCPUs, summing to 2.6 min.", "BoltzTraP2, band interpolation and Boltzmann transport, 3 runs (9 atoms, 8 bands): from 6 s (48 irreducible k-points) to 7 s (240 irreducible k-points) on 4 vCPUs (AMD EPYC), summing to 20 s.", "Together these used 46 vCPU-minutes."]}}